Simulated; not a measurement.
{"formula": "Mg2FeRuO6", "space_group": "R3", "property": "band gap and magnetic moments under pressure", "method": {"name": "r²SCAN+U (U = 2.5 eV on Fe), from cells of slightly less and more volume with the shape and atoms relaxed, at 0 K", "program": "dft", "known_error": "In our tests of r²SCAN on nine mostly stiff crystals without moments, the gap's dE/d ln V was on average 1.0 eV from the measured one and its dE/dP 7 meV per GPa, though a soft crystal's error per GPa can be many times that, and those tests say nothing of a magnet's slopes."}, "notes": ["The remaining notes are on the crystal's structure and ground state.", "r²SCAN+U can choose the wrong magnetic order, or give one to a crystal that really has none."], "caution": "Some of these results are doubtful; see the notes after them.", "values": {"gap_slope_with_pressure_meV_per_GPa": -3.3, "gap_slope_with_log_volume_eV": 0.6, "least_direct_gap_slope_with_log_volume_eV": 1.45, "log_moment_slope_with_log_volume": 0.28, "hydrostatic_bulk_modulus_GPa": 181}, "structure": {"cell": {"a": 5.091, "c": 13.684}, "sites": [["Mg", "3a", 0, 0, 0], ["Mg", "3a", 0, 0, 0.4977], ["Fe", "3a", 0, 0, 0.2115], ["Ru", "3a", 0, 0, 0.7031], ["O", "9b", 0.0395, 0.3448, 0.772], ["O", "9b", 0.0416, 0.6826, 0.2743]], "relaxed_in": "r²SCAN+U (U = 2.5 eV on Fe)", "starting_structure": "a calculated one from the Alexandria database"}, "ground_state": {"method": "r²SCAN+U", "program": "dft", "energy_above_hull_meV_per_atom": 6, "band_gap_eV": 1.22, "magnetic_order": "ferrimagnetic"}, "notes_on_the_results": {"notes": ["With 2% less and more volume (steps of 0.02 in ln V), and the shape and atoms relaxed, in the same magnetic order, the pressure changes by +3.79 and −3.45 GPa, which is a bulk modulus of 181 GPa. Each 1% of volume changes a by 0.30% and c by 0.39%.", "The r²SCAN+U gap changes by −11 meV when squeezed and by +13 meV when stretched, so dE/d ln V is 0.60 eV and dE/dP is −3.3 meV per GPa.", "The least direct gap changes by −31 meV when squeezed and by +28 meV when stretched, so its dE/d ln V is 1.45 eV and its dE/dP is −8.0 meV per GPa.", "The integral of the spin density's size, which is 0.70 μB per atom, changes by −0.56% when squeezed and by +0.58% when stretched, so d ln m/d ln V is 0.28. The net moment doesn't change.", "A slope of under 1 eV in the volume is within the method's error, so even its sign is unsure.", "The remaining notes are on the crystal's structure and ground state.", "The crystal has moments on Ru, which has no U, and in our tests on such compounds the gap in r²SCAN+U was typically a third of HSE06's.", "The ground state leaves out spin–orbit coupling, which is strong on Ru, and can change or remove the moments, and with them the order and any gap."]}, "run_times": {"this_property": ["r²SCAN+U relaxation in a fixed cell, 5 runs (10 atoms, 432 k-points, spin-polarised): from 14 s (1 step) to 29 s (5 steps) on 16 vCPUs (AMD EPYC), summing to 1.9 min.", "r²SCAN+U single point with band energies, 3 runs (10 atoms, 432 k-points, bands at 44 k-points, spin-polarised): 13 to 14 s each on 16 vCPUs (AMD EPYC), summing to 40 s.", "Together these used 41 vCPU-minutes."]}}